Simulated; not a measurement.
{"formula": "C5H8ClN3", "space_group": "C2/m", "property": "effective masses", "method": {"name": "r²SCAN+rVV10 without spin–orbit coupling or phonons, as the bare bands' conductivity masses, averaged over each edge's carriers at 300 K", "program": "The DFT code and BoltzTraP2 26.3.1"}, "notes": ["A carrier's mass is the harmonic mean over directions.", "The distance to the next band is the least at one k-point, among the states within 0.1 eV of the edge.", "Coordinates of k are in the reciprocal axes of the conventional cell.", "The remaining notes are on the crystal's structure and ground state.", "In a crystal of molecules, the gap in r²SCAN+rVV10 was typically 35 to 45% narrower than by G₀W₀ in our tests."], "structure": {"cell": {"a": 10.729, "b": 9.035, "c": 6.634, "beta": 96.8}, "sites": [["C", "4i", 0.2082, 0, 0.349], ["C", "8j", 0.0171, 0.1326, 0.2577], ["C", "8j", 0.1458, 0.1339, 0.3191], ["H", "4i", 0.1398, 0, 0.8083], ["H", "4i", 0.3083, 0, 0.3968], ["H", "8j", 0.0032, 0.3498, 0.7986], ["H", "8j", 0.1374, 0.2501, 0.857], ["H", "8j", 0.1927, 0.2396, 0.3398], ["N", "4i", 0.0429, 0, 0.7687], ["N", "8j", 0.0523, 0.2566, 0.7736], ["Cl", "4i", 0.331, 0, 0.8763]], "relaxed_in": "r²SCAN+rVV10", "starting_structure": "a measured one from the Crystallography Open Database"}, "values": {"electron_mass_mₑ": 3.8, "electron_masses_by_direction_mₑ": {"at 3° from c": 1.9, "along b": 6.0, "at 3° from the normal to the bc plane": 9.4}, "electron_density_of_states_mass_mₑ": 3.9, "effective_density_of_conduction_states_at_300_K_per_cm3": 1.9e+20, "conduction_bottom_at": "zone-boundary point k = (1, 0, −0.5)", "distance_to_the_next_conduction_band_eV": 0.42, "hole_mass_mₑ": 9.2, "hole_masses_by_direction_mₑ": {"at 3° from a": 6.4, "along b": 8.3, "at 3° from the normal to the ab plane": 20}, "hole_density_of_states_mass_mₑ": 10, "effective_density_of_valence_states_at_300_K_per_cm3": 8e+20, "valence_top_at": "Γ", "distance_to_the_next_valence_band_eV": 0.13}, "ground_state": {"method": "r²SCAN+rVV10", "program": "dft", "energy_above_hull_meV_per_atom": 117, "magnetic_order": "none"}, "notes_on_the_results": {"on_the_method": {"known_error": "We have no test on crystals of molecules or on bands as narrow as its electrons' and holes', whose masses depend strongly on the functional, and whose real carriers often hop as small polarons."}}, "run_times": {"this_property": ["r²SCAN+rVV10 single point with band energies, 5 runs (34 atoms, 30 k-points): from 5 s (bands at 1 k-point) to 20 s (bands at 320 k-points) on 16 vCPUs (AMD EPYC), summing to 66 s.", "BoltzTraP2, band interpolation and Boltzmann transport (34 atoms, 4 bands, 307 irreducible k-points): 4 s on 4 vCPUs (AMD EPYC).", "Together these used 18 vCPU-minutes."]}}